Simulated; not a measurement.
{"formula": "Zr6CoGa2H10", "space_group": "P-62c", "property": "plasma frequency and Fermi velocity", "method": {"name": "r²SCAN", "program": "The DFT code and BoltzTraP2 26.3.1", "known_error": "In our tests on 28 metals, its plasma frequencies missed the measured ones by 13% in the median and were mostly too high, most of all in the magnets Fe and FeSn, at 1.7 and 2.6 times the measured."}, "notes": ["BoltzTraP2 interpolated the bands from 1246 irreducible k-points. The sums over the Fermi surface are at 300 K, without spin–orbit coupling. The plasma frequency is Drude's, unscreened. All electrons are taken to have one mean free path λ, which isn't calculated. Correlations that make electrons heavier are left out.", "These are the figures of the magnetic order that is given, and can change much with that order.", "The remaining notes are on the crystal's structure and ground state.", "r²SCAN can give a metal moments that are too large, or that the real one lacks, and can choose the wrong order."], "caution": "Some of these results are doubtful; see the notes after them.", "values": {"plasma_frequency_eV": 1.02, "rms_fermi_velocity_1e5_m_per_s": 1.72, "resistivity_times_mean_free_path_1e-16_ohm_m2": 87.7, "lowest_plasma_frequency_eV": 0.88, "highest_plasma_frequency_eV": 1.26, "resistivity_times_mean_free_path_along_best_axis_1e-16_ohm_m2": 59.1, "resistivity_times_mean_free_path_along_worst_axis_1e-16_ohm_m2": 116}, "structure": {"cell": {"a": 8.05, "c": 7.085}, "sites": [["Zr", "6g", 0.2649, 0, 0], ["Zr", "6h", 0.0481, 0.6263, 0.25], ["Co", "2b", 0, 0, 0.25], ["Ga", "4f", "1/3", "2/3", 0.5507], ["H", "2a", 0, 0, 0], ["H", "6g", 0.723, 0, 0], ["H", "6h", 0.113, 0.409, 0.25], ["H", "6h", 0.2396, 0.1203, 0.25]], "relaxed_in": "r²SCAN", "starting_structure": "a calculated one from the Materials Cloud three-dimensional crystals database, as copied in the data set Massive Atomic Diversity"}, "ground_state": {"method": "r²SCAN", "program": "dft", "energy_above_hull_meV_per_atom": 95, "magnetic_order": "antiferromagnetic"}, "notes_on_the_results": {"notes": ["The plasma frequency is 0.88 eV in the ab plane and 1.26 along c, with a root mean square of 1.02. On their own k-mesh, these sums have 0.14 states per eV and atom at the Fermi level.", "The resistivity times λ is 116 × 10⁻¹⁶ Ω m² in the ab plane and 59.1 along c, with a harmonic mean of 87.7.", "In this method it has few carriers, whose number rests on a slight overlap of the bands, so these figures are only rough.", "The remaining notes are on the crystal's structure and ground state.", "The ground state's bands, in r²SCAN, touch or overlap only slightly, and that functional can close a real gap."]}, "run_times": {"this_property": ["r²SCAN single point with band energies, 10 runs (38 atoms, 252 k-points, spin-polarised): from 55 s (bands at 32 k-points) to 5.5 min (bands at 320 k-points) on 16 vCPUs (AMD EPYC), summing to 38 min.", "BoltzTraP2, band interpolation and Boltzmann transport, 5 runs (38 atoms, 20 bands): from 5 s (32 irreducible k-points) to 20 s (1,246 irreducible k-points) on 4 vCPUs (AMD EPYC), summing to 42 s.", "Together these used 10 vCPU-hours."]}}